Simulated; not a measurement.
{"formula": "Ca2V3O8", "space_group": "C2/m", "property": "lattice thermal conductivity", "of": {"temperature_K": 300}, "method": {"name": "the phonons' Boltzmann equation with three-phonon, four-phonon and isotope scattering but none by spins, and wave-like tunnelling between branches, on forces from r²SCAN+U", "program": "The DFT code, phono3py 4.13 and FourPhonon 1.3, with our own scripts for the force constants", "known_error": "In our test of r²SCAN near 300 K on 44 crystals that are bonded in three dimensions, it lay typically 13% above single crystals' measured values and 50% above polycrystals', and one in ten was off by a factor of 2. None of those was a metal or a magnet, or held hydrogen."}, "notes": ["The crystal is taken as perfectly ordered, and any mixing of its elements on one kind of site, as in a solid solution, would usually lower the conductivity, and greatly if their masses differ widely.", "The conductivity is a mean over directions, for the perfect lattice as it is at 0 K, whether or not that survives to this temperature.", "The force constants were fitted to the forces in 108 randomly displaced supercells, with Born charges found by perturbation theory with PBEsol+U, on the crystal as relaxed in that, with a U of 2.4 eV on V.", "The forces are those of the ferromagnetic state that was calculated, at 0 K. Heat that the spins carry is left out, and so is their scattering of phonons. That scattering would lower the lattice's part, above all where the spins are disordered. In our test at 300 K, MnF₂, MnO and MnTe, and NiO and Fe₂O₃ with a U, came out at 0.7 to 1.4 times their measured conductivities, but Cr₂O₃ at 3.4 times.", "The strongest bonds set the cubic forces' share, which says little of a loosely held atom.", "The carriers' medians are weighted by the heat that each mode carries, and that of the free path needn't be the product of the other two. These medians follow whichever modes still carry the heat, so more scattering can raise them.", "Branches are counted from the lowest at each wavevector.", "The phonons' mesh has 630 wavevectors, and a listed mode's share of the heat is that of all its equivalent wavevectors together. The modes nearest Γ also stand for the longer waves that the mesh misses, so their shares, and those of the lowest frequencies, depend on the mesh.", "Tunnelling between branches is in the conductivity, and is left out of the shares of the heat and of the medians.", "The grains' walls are taken to scatter every phonon. The values by axis within one grain have the bulk crystal's tunnelling.", "An element's sites are numbered in the order in which the structure lists them.", "The heat capacity and the diffusivity too are the vibrations' alone.", "Wavevectors q are in the reciprocal axes of the conventional cell.", "The remaining notes are on the crystal's structure and ground state.", "r²SCAN+U can choose the wrong magnetic order, or give one to a crystal that really has none.", "A U can give moments to a compound with one d electron that really has none, as it does the metal SrVO₃, and VO₂, whose ions really pair."], "caution": "The crystal's structure or ground state is in some doubt; see the notes after the results.", "values": {"conductivity_W_per_m_K": 5.8, "conductivity_by_axis_W_per_m_K": {"a": 5.5, "b": 5.5, "c": 6.2}, "principal_conductivities_W_per_m_K": [5.5, 5.5, 6.4], "isotopically_pure_conductivity_W_per_m_K": 5.8, "conductivity_in_100_nm_grains_W_per_m_K": 4.1, "conductivity_by_axis_within_one_100_nm_grain_W_per_m_K": {"a": 3.6, "b": 4.2, "c": 4.6}, "frequency_below_which_heat_is_carried_in_100_nm_grains_cm-1": {"50%": 89, "90%": 243}, "percent_of_heat_by_the_lowest_three_branches_in_100_nm_grains": 75, "lattice_thermal_diffusivity_mm2_per_s": 2.2, "isochoric_heat_capacity_MJ_per_m3_K": 2.59, "heat_carriers": {"median_free_path_nm": 32, "median_speed_km_per_s": 3.8, "median_lifetime_ps": 6.8, "percent_of_heat_capacity_that_carries_half_the_heat": 0.65}, "frequency_below_which_heat_is_carried_cm-1": {"50%": 73, "90%": 204}, "percent_of_heat_by_frequency_cm-1": {"0 to 50": 27, "50 to 100": 43, "100 to 150": 14, "150 to 200": 6, "200 to 250": 4, "250 to 300": 2, "over 300": 4}, "percent_of_heat_by_branch": {"1": 24, "2": 31, "3": 27, "4": 2, "5": 1, "6": 1, "7 to 39": 13}, "modes_that_carry_the_most_heat": [{"branch": 3, "at": "q = (1/5, 0, 0)", "equivalent_wavevectors": 2, "frequency_cm-1": 47, "speed_km_per_s": 7.2, "lifetime_ps": 44, "percent_of_heat": 5.4}, {"branch": 3, "at": "q = (0, 0, 1/9)", "equivalent_wavevectors": 2, "frequency_cm-1": 63, "speed_km_per_s": 7.4, "lifetime_ps": 16, "percent_of_heat": 2.7}, {"branch": 1, "at": "q = (0, 1/7, 0)", "equivalent_wavevectors": 2, "frequency_cm-1": 24, "speed_km_per_s": 3.1, "lifetime_ps": 78, "percent_of_heat": 2.5}, {"branch": 3, "at": "q = (1/5, 0, −1/9)", "equivalent_wavevectors": 2, "frequency_cm-1": 64, "speed_km_per_s": 7.5, "lifetime_ps": 14, "percent_of_heat": 2.3}, {"branch": 2, "at": "q = (1/5, 1/7, 0)", "equivalent_wavevectors": 4, "frequency_cm-1": 41, "speed_km_per_s": 4.2, "lifetime_ps": 25, "percent_of_heat": 2.2}, {"branch": 3, "at": "q = (1/5, 1/7, 0)", "equivalent_wavevectors": 4, "frequency_cm-1": 71, "speed_km_per_s": 7.0, "lifetime_ps": 8.2, "percent_of_heat": 2.0}, {"branch": 2, "at": "q = (0, 1/7, 1/9)", "equivalent_wavevectors": 4, "frequency_cm-1": 43, "speed_km_per_s": 3.9, "lifetime_ps": 26, "percent_of_heat": 2.0}, {"branch": 1, "at": "q = (1/5, 0, 0)", "equivalent_wavevectors": 2, "frequency_cm-1": 22, "speed_km_per_s": 3.5, "lifetime_ps": 58, "percent_of_heat": 1.7}], "heat_capacity_weighted_anharmonic_linewidth_percent_of_frequency": 3.5, "cubic_forces_at_classical_thermal_displacements_percent_of_harmonic": 15, "four_phonon_percent_of_heat_carrying_phonons_scattering": 5, "tunnelling_percent_of_conductivity": 10}, "structure": {"cell": {"a": 11.136, "b": 6.189, "c": 4.872, "beta": 111.26}, "sites": [["Ca", "4i", 0.2758, 0, 0.8403], ["V", "2a", 0, 0, 0], ["V", "4h", 0, 0.2707, 0.5], ["O", "4i", 0.0996, 0, 0.3934], ["O", "4i", 0.3975, 0, 0.5455], ["O", "8j", 0.1039, 0.2183, 0.8866]], "relaxed_in": "r²SCAN+U (U = 1 eV on V)", "starting_structure": "a calculated one from the Materials Project"}, "ground_state": {"method": "r²SCAN+U", "program": "dft", "energy_above_hull_meV_per_atom": 23, "magnetic_order": "ferromagnetic", "kind_of_order_is_decided_in_this_method": false}, "notes_on_the_results": {"notes": ["The direction of the lowest principal value lies 3° from a.", "The conductivity would be 4% higher without four-phonon scattering, and unchanged in the relaxation-time approximation.", "Our own correction for the longest sound waves, which phono3py's mesh samples poorly, gives 14% of the conductivity.", "Tunnelling isn't calculated again for the mean values without four-phonon scattering, with one isotope of each element and in grains, but is held at 0.58 W/(m K).", "By the fitted force constants, the lowest optical mode at Γ is 156 cm⁻¹, moving the atoms mostly along a, with 81% of its kinetic energy on V (54% on V1 and 28% on V2) and 12% on O; and the lowest mode of the waves that double the cell, at q = (1/2, 1/2, 1/2), is 70 cm⁻¹, with 43% of its kinetic energy on V (23% on V1 and 21% on V2), 36% on O (19% on O2 and 16% on O3) and 21% on Ca.", "A separate calculation of its harmonic spectrum, by frozen waves, found no imaginary mode at its own wavevectors.", "The remaining notes are on the crystal's structure and ground state.", "The magnetic order is undecided, since the lowest states are too close to rank with confidence.", "The gap depends on the order: in r²SCAN+U and on the same k-points, another state, with opposed spins and no net moment, has a gap that is 0.08 eV wider."]}, "run_times": {"this_property": ["Drawing of randomly displaced supercells: 3 s on 4 vCPUs (AMD EPYC).", "r²SCAN+U single point, 112 runs (spin-polarised): from 20 s (39 atoms, 18 k-points) to 2.7 min (65 atoms, 9 k-points) on 16 vCPUs, summing to 80 min.", "PBEsol+U single point, 4 runs (13 atoms, spin-polarised): from 7 s (60 k-points) to 8 s (32 k-points, light settings) on 4 vCPUs (AMD EPYC), summing to 31 s.", "PBEsol+U single point, 2 runs (13 atoms, spin-polarised): 10 s (252 k-points) and 11 s (256 k-points) on 16 vCPUs (AMD EPYC).", "PBEsol+U search for the lowest filling of the orbitals, 2 runs (13 atoms, 24 k-points, spin-polarised, light settings): 5 to 34 s each on 4 vCPUs (AMD EPYC).", "PBEsol+U relaxation (13 atoms, 135 k-points, spin-polarised, 6 steps): 13 s on 16 vCPUs (AMD EPYC).", "PBEsol+U single point with band energies, 3 runs (13 atoms, 252 k-points, spin-polarised): from 10 s (bands at 59 k-points) to 20 s (bands at 262 k-points) on 16 vCPUs (AMD EPYC), summing to 42 s.", "PBEsol+U DFPT permittivity and Born charges with their ground state (13 atoms, 135 k-points, 240-point k-mesh for the field's response in a reduced basis, 720-point k-mesh for the sum of the electric susceptibility, spin-polarised): 4.8 min on 16 vCPUs (AMD EPYC).", "phono3py and FourPhonon, phonon Boltzmann transport with three-phonon scattering and randomly sampled four-phonon processes, after a fit of force constants to given forces (13 atoms, 630 three-phonon q-points): 5.9 min on 16 vCPUs (AMD EPYC).", "Together these used 25 vCPU-hours."]}}